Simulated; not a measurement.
{"material": "Al(111) on TaB(101) (CrB structure)", "family": "metal films on borides", "design": {"metal": "Al(111)", "substrate": "TaB(101)"}, "interface": "Al(111) on TaB(101) (CrB structure)", "metal_structure": "fcc", "model": "A clean film on a clean face, at 0 K. It is strained to a common cell with at least six of its atoms to a layer, and never to a smaller one or a multiple of that, even where the two lattices match, so it usually meets the face at many different sites. The work of adhesion is the work to part them, or twice the metal's surface energy if that is less. The contact angle follows from it by the Young–Dupré equation.", "method": "r²SCAN+rVV10 with PAW at 450 eV, in the DFT code. The learned potential PET-MAD searched for the face's reconstruction and the film's placing, and DFT relaxed the lowest that it found, with the ceramic's lower half held and the film's outer layers rigid. There is no dipole correction. Each material's crystal and surface energy, and an insulator's band edges, were calculated once beforehand, and aren't among this design's timed runs.", "check_against_measurements": {"summary": "The work of adhesion was compared with published wetting, mostly read at second hand (Samsonov 1973, Passerone 2006 and 2007, and others). Nearly all is of liquid drops, whose works were divided by 0.78, the median ratio of the liquids' measured tensions to the calculated surface energies. On 18 pairs, changes were 1.21 J/m² off, against 1.36 for predicting none. All 18 were calculated to wet fully, though 13 were measured at over 90°, perhaps on oxidised faces. Each value is then twice the metal's surface energy, whatever the substrate. With one disputed pair, Cu on TiB₂, the method is no better than predicting no change. The height is unchecked. Those pairs are all on TiB₂, ZrB₂ and HfB₂, so the other borides are unchecked, as are films of Sb, Bi and compounds.", "properties": {"work of adhesion": {"bar": "missed, with an error in a change of 1.21 J/m² where at most 0.45 was allowed, and 55% of signs right where 80% were needed", "least_change_taken_as_resolved": "1.3 J/m²"}}}, "caution": "Some of these results are doubtful; see the notes after them.", "work_of_adhesion_J_per_m2": 2.06, "work_to_part_J_per_m2": 3.26, "work_to_part_before_sides_relax_J_per_m2": 4.13, "work_to_part_by_PET_MAD_J_per_m2": 3.12, "given_back_as_sides_relax_J_per_m2": {"film": 0.69, "ceramic": 0.18}, "contact_angle_degrees": 0, "metal_surface_energy_J_per_m2": 1.03, "ceramic_surface_energy_mean_of_both_faces_J_per_m2": 3.74, "first_layer_above_highest_ceramic_atom_angstrom": 1.68, "first_layer_to_nearest_ceramic_atom": {"Al–Ta": {"least_angstrom": 2.63, "mean_angstrom": 2.76, "film_atoms": 17, "film_atoms_near_the_least": 17, "near_means_within_angstrom": 0.35}, "Al–B": {"least_angstrom": 2.19, "mean_angstrom": 2.39, "film_atoms": 17, "film_atoms_near_the_least": 14, "near_means_within_angstrom": 0.35}}, "in_the_top_angstrom_of_a_cell_of_the_bare_face": "4 B and 2 Ta", "area_angstrom2": 118.1, "film_principal_strains": [0.0574, -0.0468], "angle_as_laid_between_film_shortest_in_plane_bond_and_face_shortest_repeat_degrees": 9.8, "k_mesh": [3, 2, 1], "crystals": ["TaB is indexed in Cmcm, with a = 3.272 Å, b = 8.666 Å, c = 3.150 Å, as DFT relaxed it. It started from the Crystallography Open Database's entry 2310099, which PET-MAD relaxed first."], "structure_relaxed_by_PET_MAD": {"cell_angstrom": [[4.542, 8.666, 0.0], [-9.084, 8.666, 0.0], [0.0, 0.0, 27.815]], "elements": ["Ta", "Ta", "Ta", "Ta", "Ta", "Ta", "B", "B", "B", "B", "B", "B", "Ta", "Ta", "Ta", "Ta", "Ta", "Ta", "B", "B", "B", "B", "B", "B", "Ta", "Ta", "Ta", "B", "B", "B", "Ta", "Ta", "Ta", "B", "B", "B", "Ta", "Ta", "Ta", "Ta", "Ta", "Ta", "B", "B", "B", "B", "B", "B", "Ta", "Ta", "Ta", "Ta", "Ta", "Ta", "B", "B", "B", "B", "B", "B", "Ta", "Ta", "Ta", "Ta", "Ta", "Ta", "B", "B", "B", "B", "B", "B", "Ta", "Ta", "Ta", "Ta", "Ta", "Ta", "B", "B", "B", "B", "B", "B", "Ta", "Ta", "Ta", "Ta", "Ta", "Ta", "B", "B", "B", "B", "B", "B", "Al", "Al", "Al", "Al", "Al", "Al", "Al", "Al", "Al", "Al", "Al", "Al", "Al", "Al", "Al", "Al", "Al", "Al", "Al", "Al", "Al", "Al", "Al", "Al", "Al", "Al", "Al", "Al", "Al", "Al", "Al", "Al", "Al", "Al", "Al", "Al", "Al", "Al", "Al", "Al", "Al", "Al", "Al", "Al", "Al", "Al", "Al", "Al", "Al", "Al", "Al", "Al", "Al", "Al", "Al", "Al", "Al", "Al", "Al", "Al", "Al", "Al", "Al", "Al", "Al", "Al", "Al", "Al"], "positions_angstrom": [[-3.892, 14.273, 5.518], [0.65, 5.607, 5.518], [-3.892, 5.607, 5.518], [-6.163, 7.39, 5.521], [2.921, 7.39, 5.521], [-1.621, 7.39, 5.521], [-8.414, 8.063, 5.5], [0.67, 8.063, 5.5], [-3.872, 8.063, 5.5], [-1.601, 13.6, 5.5], [-6.143, 13.6, 5.5], [-1.601, 4.934, 5.5], [-2.706, 9.889, 6.586], [-7.248, 9.889, 6.586], [1.836, 9.889, 6.586], [-0.435, 11.776, 6.587], [-4.977, 11.776, 6.587], [-0.435, 3.11, 6.587], [-2.694, 12.409, 6.371], [1.848, 3.743, 6.371], [-2.694, 3.743, 6.371], [-0.422, 9.255, 6.371], [-4.965, 9.255, 6.371], [-0.422, 0.589, 6.371], [-3.816, 16.059, 7.738], [0.726, 7.393, 7.738], [-3.816, 7.393, 7.738], [-3.822, 13.532, 7.72], [0.72, 4.866, 7.72], [-3.822, 4.866, 7.72], [-1.546, 14.272, 7.738], [-6.088, 14.272, 7.738], [-1.546, 5.606, 7.738], [-6.093, 8.133, 7.721], [2.991, 8.133, 7.721], [-1.551, 8.133, 7.721], [-0.374, 9.928, 8.835], [-4.916, 9.928, 8.835], [-0.374, 1.262, 8.835], [-2.645, 11.738, 8.835], [-7.187, 11.738, 8.835], [-2.645, 3.072, 8.835], [-0.374, 12.478, 8.835], [-4.916, 12.478, 8.835], [-0.374, 3.812, 8.835], [-2.645, 9.188, 8.835], [-7.187, 9.188, 8.835], [1.897, 9.188, 8.835], [-3.756, 14.264, 10.01], [0.785, 5.589, 10.013], [-3.759, 5.594, 10.006], [-6.026, 7.41, 10.016], [3.058, 7.404, 10.01], [-1.485, 7.397, 9.998], [-8.296, 8.137, 10.01], [0.788, 8.129, 10.008], [-3.756, 8.137, 10.003], [-1.485, 13.538, 10.02], [-6.028, 13.532, 10.012], [-1.485, 4.861, 10.012], [-2.574, 9.939, 11.07], [-7.114, 9.926, 11.11], [1.964, 9.925, 11.105], [-0.308, 11.735, 11.094], [-4.843, 11.738, 11.098], [-0.308, 3.063, 11.104], [-2.563, 12.478, 11.114], [1.972, 3.796, 11.107], [-2.571, 3.794, 11.105], [-0.294, 9.187, 11.083], [-4.841, 9.201, 11.105], [-0.3, 0.535, 11.106], [-1.425, 14.27, 12.365], [-5.973, 14.23, 12.334], [-1.43, 5.558, 12.332], [-3.7, 16.11, 12.313], [0.84, 7.423, 12.337], [-3.692, 7.422, 12.289], [-5.942, 8.166, 12.302], [3.121, 8.178, 12.242], [-1.415, 8.159, 12.214], [-3.68, 13.492, 12.232], [0.849, 4.806, 12.25], [-3.69, 4.814, 12.231], [-0.259, 9.893, 13.324], [-4.705, 9.965, 13.356], [-0.214, 1.252, 13.379], [-2.466, 11.757, 13.39], [-7.028, 11.713, 13.359], [-2.526, 3.044, 13.364], [-0.194, 12.407, 13.339], [-4.73, 12.406, 13.355], [-0.208, 3.706, 13.372], [-2.465, 9.239, 13.24], [-6.97, 9.257, 13.385], [2.069, 9.262, 13.376], [-0.993, 16.223, 14.491], [-1.67, 18.728, 15.537], [7.529, 13.434, 15.28], [5.065, 11.512, 15.557], [3.031, 13.239, 15.399], [2.956, 16.088, 14.373], [2.252, 18.472, 15.344], [0.471, 20.467, 15.558], [0.81, 22.946, 14.293], [5.279, 14.236, 14.343], [5.275, 16.946, 15.327], [4.593, 20.117, 15.428], [-1.498, 13.62, 15.35], [-3.578, 16.849, 15.23], [7.661, 16.095, 14.344], [2.689, 10.118, 15.525], [0.9, 14.223, 14.32], [-0.425, 14.546, 17.64], [-1.662, 16.922, 17.524], [-2.667, 19.55, 17.861], [4.513, 8.775, 17.761], [3.508, 11.453, 17.782], [2.374, 14.057, 17.794], [1.476, 16.449, 16.93], [0.299, 18.889, 17.748], [-0.751, 21.593, 17.761], [5.376, 13.494, 17.483], [4.295, 15.971, 17.673], [3.264, 18.513, 17.794], [2.177, 21.06, 17.767], [-3.465, 14.862, 17.173], [7.199, 15.502, 17.085], [6.172, 17.994, 17.764], [0.584, 11.962, 17.857], [-0.786, 12.854, 20.012], [-1.855, 15.403, 20.012], [-2.924, 17.952, 20.012], [4.29, 7.247, 20.012], [3.221, 9.796, 20.012], [2.152, 12.344, 20.012], [1.084, 14.893, 20.012], [0.015, 17.442, 20.012], [-1.054, 19.991, 20.012], [5.092, 11.835, 20.012], [4.023, 14.384, 20.012], [2.954, 16.932, 20.012], [1.885, 19.481, 20.012], [0.817, 22.03, 20.012], [6.962, 13.874, 20.012], [5.893, 16.423, 20.012], [4.824, 18.972, 20.012], [-0.252, 15.913, 22.315], [-1.321, 18.462, 22.315], [6.695, 12.344, 22.315], [4.824, 10.305, 22.315], [3.756, 12.854, 22.315], [2.687, 15.403, 22.315], [1.618, 17.952, 22.315], [0.549, 20.501, 22.315], [-0.519, 23.05, 22.315], [5.626, 14.893, 22.315], [4.557, 17.442, 22.315], [3.488, 19.991, 22.315], [-2.122, 13.874, 22.315], [-3.191, 16.423, 22.315], [7.496, 16.932, 22.315], [1.885, 10.815, 22.315], [0.816, 13.364, 22.315]]}, "structure_relaxed_by_DFT": {"cell_angstrom": [[4.542, 8.666, 0.0], [-9.084, 8.666, 0.0], [0.0, 0.0, 27.815]], "elements": ["Ta", "Ta", "Ta", "Ta", "Ta", "Ta", "B", "B", "B", "B", "B", "B", "Ta", "Ta", "Ta", "Ta", "Ta", "Ta", "B", "B", "B", "B", "B", "B", "Ta", "Ta", "Ta", "B", "B", "B", "Ta", "Ta", "Ta", "B", "B", "B", "Ta", "Ta", "Ta", "Ta", "Ta", "Ta", "B", "B", "B", "B", "B", "B", "Ta", "Ta", "Ta", "Ta", "Ta", "Ta", "B", "B", "B", "B", "B", "B", "Ta", "Ta", "Ta", "Ta", "Ta", "Ta", "B", "B", "B", "B", "B", "B", "Ta", "Ta", "Ta", "Ta", "Ta", "Ta", "B", "B", "B", "B", "B", "B", "Ta", "Ta", "Ta", "Ta", "Ta", "Ta", "B", "B", "B", "B", "B", "B", "Al", "Al", "Al", "Al", "Al", "Al", "Al", "Al", "Al", "Al", "Al", "Al", "Al", "Al", "Al", "Al", "Al", "Al", "Al", "Al", "Al", "Al", "Al", "Al", "Al", "Al", "Al", "Al", "Al", "Al", "Al", "Al", "Al", "Al", "Al", "Al", "Al", "Al", "Al", "Al", "Al", "Al", "Al", "Al", "Al", "Al", "Al", "Al", "Al", "Al", "Al", "Al", "Al", "Al", "Al", "Al", "Al", "Al", "Al", "Al", "Al", "Al", "Al", "Al", "Al", "Al", "Al", "Al"], "positions_angstrom": [[-3.892, 14.273, 5.518], [0.65, 5.607, 5.518], [-3.892, 5.607, 5.518], [-6.163, 7.39, 5.521], [2.921, 7.39, 5.521], [-1.621, 7.39, 5.521], [-8.414, 8.063, 5.5], [0.67, 8.063, 5.5], [-3.872, 8.063, 5.5], [-1.601, 13.6, 5.5], [-6.143, 13.6, 5.5], [-1.601, 4.934, 5.5], [-2.706, 9.889, 6.586], [-7.248, 9.889, 6.586], [1.836, 9.889, 6.586], [-0.435, 11.776, 6.587], [-4.977, 11.776, 6.587], [-0.435, 3.11, 6.587], [-2.694, 12.409, 6.371], [1.848, 3.743, 6.371], [-2.694, 3.743, 6.371], [-0.422, 9.255, 6.371], [-4.965, 9.255, 6.371], [-0.422, 0.589, 6.371], [-3.816, 16.059, 7.738], [0.726, 7.393, 7.738], [-3.816, 7.393, 7.738], [-3.822, 13.532, 7.72], [0.72, 4.866, 7.72], [-3.822, 4.866, 7.72], [-1.546, 14.272, 7.738], [-6.088, 14.272, 7.738], [-1.546, 5.606, 7.738], [-6.093, 8.133, 7.721], [2.991, 8.133, 7.721], [-1.551, 8.133, 7.721], [-0.374, 9.928, 8.835], [-4.916, 9.928, 8.835], [-0.374, 1.262, 8.835], [-2.645, 11.738, 8.835], [-7.187, 11.738, 8.835], [-2.645, 3.072, 8.835], [-0.374, 12.478, 8.835], [-4.916, 12.478, 8.835], [-0.374, 3.812, 8.835], [-2.645, 9.188, 8.835], [-7.187, 9.188, 8.835], [1.897, 9.188, 8.835], [-3.757, 14.261, 10.006], [0.786, 5.589, 10.008], [-3.755, 5.592, 9.999], [-6.027, 7.405, 10.006], [3.058, 7.402, 10.004], [-1.484, 7.396, 9.997], [-8.295, 8.14, 10.007], [0.788, 8.132, 10.006], [-3.754, 8.14, 10.0], [-1.484, 13.53, 10.01], [-6.026, 13.523, 10.012], [-1.482, 4.856, 10.009], [-2.558, 9.935, 11.081], [-7.101, 9.931, 11.1], [1.977, 9.922, 11.095], [-0.298, 11.729, 11.096], [-4.827, 11.732, 11.099], [-0.294, 3.059, 11.103], [-2.553, 12.476, 11.108], [1.985, 3.802, 11.105], [-2.562, 3.797, 11.096], [-0.284, 9.177, 11.085], [-4.828, 9.195, 11.099], [-0.287, 0.524, 11.102], [-1.421, 14.25, 12.299], [-5.965, 14.229, 12.305], [-1.429, 5.552, 12.294], [-3.68, 16.109, 12.296], [0.848, 7.423, 12.308], [-3.69, 7.42, 12.265], [-5.926, 8.165, 12.274], [3.138, 8.156, 12.252], [-1.41, 8.132, 12.237], [-3.667, 13.503, 12.253], [0.858, 4.817, 12.265], [-3.684, 4.826, 12.237], [-0.249, 9.905, 13.308], [-4.706, 9.952, 13.341], [-0.208, 1.261, 13.346], [-2.459, 11.736, 13.373], [-7.013, 11.705, 13.331], [-2.524, 3.033, 13.319], [-0.196, 12.412, 13.343], [-4.718, 12.413, 13.334], [-0.195, 3.713, 13.364], [-2.463, 9.212, 13.266], [-6.97, 9.26, 13.35], [2.078, 9.252, 13.349], [-1.094, 16.161, 14.417], [-1.64, 18.675, 15.543], [7.522, 13.469, 15.295], [5.142, 11.522, 15.573], [3.061, 13.157, 15.374], [3.003, 16.044, 14.393], [2.192, 18.413, 15.39], [0.457, 20.512, 15.527], [0.831, 22.985, 14.33], [5.271, 14.274, 14.368], [5.307, 16.99, 15.336], [4.615, 20.088, 15.438], [-1.489, 13.558, 15.364], [-3.614, 16.88, 15.287], [7.646, 16.072, 14.364], [2.749, 10.138, 15.526], [0.902, 14.207, 14.345], [-0.432, 14.566, 17.659], [-1.583, 17.001, 17.662], [-2.62, 19.612, 17.842], [4.54, 8.919, 17.768], [3.533, 11.526, 17.77], [2.438, 14.11, 17.751], [1.476, 16.611, 17.468], [0.287, 19.046, 17.766], [-0.714, 21.661, 17.757], [5.468, 13.529, 17.594], [4.363, 16.019, 17.692], [3.393, 18.629, 17.778], [2.184, 21.114, 17.76], [-3.435, 15.004, 17.464], [7.299, 15.544, 17.266], [6.211, 18.056, 17.762], [0.66, 12.057, 17.834], [-0.744, 12.926, 19.987], [-1.813, 15.475, 19.987], [-2.881, 18.024, 19.987], [4.333, 7.319, 19.987], [3.264, 9.868, 19.987], [2.195, 12.417, 19.987], [1.126, 14.966, 19.987], [0.058, 17.514, 19.987], [-1.011, 20.063, 19.987], [5.134, 11.907, 19.987], [4.065, 14.456, 19.987], [2.997, 17.005, 19.987], [1.928, 19.554, 19.987], [0.859, 22.102, 19.987], [7.004, 13.946, 19.987], [5.936, 16.495, 19.987], [4.867, 19.044, 19.987], [-0.21, 15.985, 22.29], [-1.278, 18.534, 22.29], [6.737, 12.417, 22.29], [4.867, 10.378, 22.29], [3.798, 12.926, 22.29], [2.729, 15.475, 22.29], [1.661, 18.024, 22.29], [0.592, 20.573, 22.29], [-0.477, 23.122, 22.29], [5.668, 14.966, 22.29], [4.6, 17.514, 22.29], [3.531, 20.063, 22.29], [-2.08, 13.946, 22.29], [-3.149, 16.495, 22.29], [7.539, 17.005, 22.29], [1.928, 10.887, 22.29], [0.859, 13.436, 22.29]]}, "work_of_adhesion_is_capped": "The calculated work to part is larger than the metal's own work of cohesion, so the work of adhesion is the latter. The work to part is the interface's, and a margin of under about 0.1 J/m² doesn't settle which would break first.", "notes_on_the_results": {"warnings": ["The first layer's atoms have moved sideways against one another by 0.9 Å in rms, so that layer has turned or rearranged under the rest of the film, and the results are for that structure. In PET-MAD this placing takes 3.12 J/m² to part, against a median of 3.03 for all 16.", "Relaxed from where they part, the two sides would give 3.55 J/m². The work to part is less, since a side lies lower when it's relaxed as it was first made."]}, "run_times": ["search of a film's placings with PET-MAD (164 atoms): 267 s on 16 vCPUs (AMD EPYC).", "r²SCAN+rVV10 relaxation of a slab, 6 runs (68 to 164 atoms): 39 to 567 s each on 16 vCPUs (AMD EPYC, Intel Xeon)."]}